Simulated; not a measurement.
{"formula": "NbWFe4", "space_group": "P-3m1", "property": "magnetic moments under pressure", "method": {"name": "r²SCAN, from cells of slightly less and more volume with the shape and atoms relaxed, at 0 K", "program": "dft", "known_error": "In our tests of r²SCAN on three strongly magnetic metals, the net moment's fall with pressure was within 12% of the measured one in two of them, but three times too small in YFe₂, and in 29 crystals whose d ln m/d ln V was 1 or more, another meta-GGA found no magnetic order in half, and typically differed by a factor of two in the rest."}, "notes": ["The values leave out spin–orbit coupling.", "The remaining notes are on the crystal's structure and ground state.", "r²SCAN puts the magnetic metals Cr, Fe and Co too low in energy beside many of their compounds, so one that has been made can seem unstable, most of all where that element is among its competing phases.", "r²SCAN can give a metal moments that are too large, or that the real one lacks, and can choose the wrong order."], "structure": {"cell": {"a": 4.836, "c": 7.887}, "sites": [["Nb", "2d", "1/3", "2/3", 0.067], ["W", "2d", "1/3", "2/3", 0.4479], ["Fe", "1a", 0, 0, 0], ["Fe", "1b", 0, 0, 0.5], ["Fe", "6i", 0.1693, 0.8307, 0.7479]], "relaxed_in": "r²SCAN", "starting_structure": "a guess, made by putting other elements into another crystal's structure, and relaxing or resizing it with learned potentials"}, "values": {"log_moment_slope_with_log_volume": 1.04, "hydrostatic_bulk_modulus_GPa": 199}, "ground_state": {"method": "r²SCAN", "program": "dft", "energy_above_hull_meV_per_atom": 84, "magnetic_order": "ferromagnetic"}, "notes_on_the_results": {"notes": ["With 2% less and more volume (steps of 0.02 in ln V), and the shape and atoms relaxed, in the same magnetic order, the pressure changes by +4.15 and −3.81 GPa, which is a bulk modulus of 199 GPa. Each 1% of volume changes a by 0.33% and c by 0.34%.", "The integral of the spin density's size, which is 1.95 μB per atom, changes by −2.15% when squeezed and by +2.03% when stretched, so d ln m/d ln V is 1.04. The net moment changes by −0.175 and +0.169 μB per formula unit."]}, "run_times": {"this_property": ["r²SCAN relaxation in a fixed cell, 5 runs (12 atoms, 700 k-points, spin-polarised): from 33 s (2 steps) to 48 s (4 steps) on 16 vCPUs (Intel Xeon), summing to 3.5 min."]}}